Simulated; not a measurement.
{"formula": "CuPt2Se4", "space_group": "P2/m", "property": "band gap", "method": {"name": "HSE06, without phonons or spin–orbit coupling, but for the values that name the coupling", "program": "dft", "known_error": "In our tests on nine compounds of Pd, Pt or Ir without moments, none an oxide, fluoride or chloride, HSE06 missed the measured gap by 0.3 eV on average, either way."}, "notes": ["The change that spin–orbit coupling makes to the gap is from HSE06 made self-consistent with it.", "Coordinates of k are in the reciprocal axes of the conventional cell.", "The remaining notes are on the crystal's structure and ground state.", "r²SCAN puts Cu's and Ag's filled d levels too high, so such a compound's gap is typically 0.6 to 1.1 eV too narrow, and can close."], "values": {"band_gap_eV": 0.44, "gap_type": "indirect", "valence_top_at": "zone-boundary point k = (0, 0.5, 0)", "conduction_bottom_at": "zone-boundary point k = (0.5, 0, −0.5)", "least_direct_gap_eV": 0.9, "least_direct_gap_at": "zone-boundary point k = (0.5, 0.5, 0)", "band_gap_with_spin_orbit_eV": 0.49, "least_direct_gap_with_spin_orbit_eV": 0.89}, "structure": {"cell": {"a": 6.536, "b": 7.304, "c": 6.69, "beta": 114.75}, "sites": [["Cu", "2m", 0.1595, 0, 0.3608], ["Pt", "1b", 0, 0.5, 0], ["Pt", "1h", 0.5, 0.5, 0.5], ["Pt", "2j", 0.5, 0.2497, 0], ["Se", "2m", 0.2484, 0, 0.7555], ["Se", "2n", 0.2408, 0.5, 0.7782], ["Se", "4o", 0.2806, 0.2679, 0.2309]], "relaxed_in": "r²SCAN", "starting_structure": "a calculated one, made by putting other elements into a structure from the Materials Project or the Crystallography Open Database and relaxing it with the learned potential PET-OMat"}, "ground_state": {"method": "r²SCAN", "program": "dft", "energy_above_hull_meV_per_atom": 15, "band_gap_eV": 0.0, "band_gap_with_spin_orbit_eV": 0.0, "magnetic_order": "none"}, "run_times": {"this_property": ["HSE06 single point with band energies, 6 runs (14 atoms): from 36 s (20 k-points, bands at 12 k-points) to 82 s (36 k-points, bands at 12 k-points) on 16 vCPUs (Intel Xeon), summing to 5.2 min.", "HSE06 single point, 3 runs (14 atoms): from 26 s (20 k-points) to 60 s (48 k-points) on 16 vCPUs (Intel Xeon), summing to 2.1 min.", "HSE06+SOC single point with band energies, 2 runs (14 atoms, 36 k-points): 6.5 min (bands at 3 k-points) and 13 min (bands at 7 k-points) on 32 vCPUs (Intel Xeon).", "Together these used 12 vCPU-hours."]}}